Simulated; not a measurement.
{"formula": "BiRhO3", "space_group": "Cmcm", "property": "relaxed structure and formation energy", "method": {"name": "r²SCAN", "program": "dft", "known_error": "On oxides and halides in our tests, it missed measured formation enthalpies by 0.07 eV per atom and volumes by 1% on average. Its competing phases and elements may have used any of our builds. Put on one zero, their energies agreed within 0.13 meV per atom in nine of ten, but about one magnetic run in fifty ended in another state."}, "notes": ["A learned potential took the relaxation's first steps, and DFT finished it. No distortion of lower symmetry was looked for, except any that an order of spins or orbitals brings, so the crystal may be unstable against one.", "The values with spin–orbit coupling rest on a further run, with no atom moved. All the others leave it out. In our tests on four compounds of Pb, formation energies lay 0.12 eV per atom below measured enthalpies on average without the coupling, and 0.03 below with it.", "The hull is built from a list of measured and predicted phases of these elements, in the same method. Most of those were relaxed by a learned potential and then loosely by DFT, which in a few left the potential's cell as it was.", "In our tests the cohesive energies of 22 transition metals missed by 0.4 eV per atom on average, and a compound carries its elements' errors in proportion.", "Without spin–orbit coupling, which lowers free atoms of Tl, Pb, Bi and Po, the cohesive energy is too high.", "A label such as O1 counts that element's sites, in the structure's order.", "The formation energy is relative to rhombohedral Bi, fcc Rh and O₂ molecules."], "caution": "Some of these results are doubtful; see the notes after them.", "structure": {"cell": {"a": 3.274, "b": 9.931, "c": 7.494}, "sites": [["Bi", "4c", 0, 0.2615, 0.25], ["Rh", "4a", 0, 0, 0], ["O", "4c", 0, 0.9196, 0.25], ["O", "8f", 0, 0.3715, 0.5292]], "relaxed_in": "r²SCAN", "before_relaxation": {"source": "a guess, made by putting other elements into another crystal's structure, and relaxing or resizing it with learned potentials", "space_group": "Cmcm", "cell": {"a": 3.265, "b": 10.026, "c": 7.484}, "sites": [["Bi", "4c", 0, 0.2629, 0.25], ["Rh", "4a", 0, 0, 0], ["O", "4c", 0, 0.9195, 0.25], ["O", "8f", 0, 0.3719, 0.5299]]}}, "values": {"formation_energy_eV_per_atom": -1.098, "energy_above_hull_meV_per_atom": 1, "cohesive_energy_eV_per_atom": 4.35, "band_gap_eV": 0.78, "gap_is_direct": false, "least_direct_gap_eV": 1.21, "density_g_per_cm3": 9.81, "volume_Å3_per_atom": 12.18, "magnetic_order": "none", "formation_energy_with_spin_orbit_eV_per_atom": -1.014, "band_gap_with_spin_orbit_eV": 0.78, "least_direct_gap_with_spin_orbit_eV": 1.2, "dimensions_of_bonding": 3, "is_polar": false, "nearest_neighbours_Å": {"Rh–O": 2.04, "Bi–O": 2.27}, "neighbours": {"Bi": "8 O (2 at 2.27, 2 at 2.36 and 4 at 2.68 Å)", "Rh": "6 O (2 at 2.04 and 4 at 2.09 Å) [RhO₆ octahedron, angles 77 to 103°]", "O1": "2 Rh at 2.04 Å (134° apart) and 2 Bi at 2.27 Å", "O2": "2 Rh at 2.09 Å (103° apart) and 3 Bi (1 at 2.36 and 2 at 2.68 Å)"}, "shortest_distances_of_other_pairs_Å": {"Bi–Rh": 3.2, "Bi–Bi": 3.27, "Rh–Rh": 3.27}, "lowest_mixture_of_other_formulas": [{"formula": "Bi12Rh12O41", "space_group": "Imm2", "share_of_atoms": 0.848, "formation_energy_eV_per_atom": -1.131, "structure_is_from": "the Materials Project"}, {"formula": "Bi2O3", "space_group": "P2_1/c", "share_of_atoms": 0.109, "formation_energy_eV_per_atom": -1.284, "structure_is_from": "the Materials Project"}, {"formula": "Rh", "share_of_atoms": 0.043}], "energy_above_that_mixture_meV_per_atom": 1}, "measured": ["Measured on BiRhO3 (Pnma): band gap 1.3 eV (powder, diffuse reflectance)."], "notes_on_the_results": {"notes": ["Through its 8 O, Bi shares faces with 2 Bi, edges with 4 Bi and 6 Rh, and corners with 4 Rh. Through its 6 O, Rh shares edges with 6 Bi and 2 Rh, and corners with 4 Bi and 2 Rh (Rh–O–Rh 134°).", "Another structure of this formula, one from the Materials Project in space group Pnma, lies 25 meV per atom above the crystal.", "The relaxed crystal is itself among the listed phases, one built by analogy with a form of CaRhO₃.", "No moments survive from a start with parallel spins.", "The band gap is indirect, from a point near k = (0.37, 0.01, 0.01) to a point near k = (0.35, 1, 0.23). The least direct gap lies at a point near k = (0.47, 0.24, 0). Here k is in the reciprocal axes of the conventional cell.", "In our tests on compounds of Rh, Ir, Pd, Pt or Au with oxygen or a halogen, so narrow a gap in r²SCAN was typically 45 to 65% narrower than HSE06's, which may itself be too wide."]}, "run_times": {"relaxation_and_ground_state": ["The learned potential PET-MAD, first guess at the structure, which DFT may not use (10 atoms): 9 s on 4 vCPUs (AMD EPYC).", "r²SCAN single point, 4 runs (10 atoms): from 6 s (96 k-points) to 12 s (384 k-points) on 4 vCPUs (AMD EPYC), summing to 35 s.", "r²SCAN relaxation (10 atoms, 144 k-points, 6 steps): 12 s on 4 vCPUs (AMD EPYC).", "r²SCAN single point with band energies (10 atoms, 240 k-points, bands at 189 k-points): 9 s on 16 vCPUs (AMD EPYC).", "r²SCAN single point with band energies, 2 runs (10 atoms, 240 k-points): 9 s (bands at 35 k-points) and 10 s (bands at 25 k-points) on 4 vCPUs (AMD EPYC).", "r²SCAN+SOC single point with band energies (10 atoms, 96 k-points, bands at 13 k-points): 9 s on 16 vCPUs (AMD EPYC).", "Together these used 9.8 vCPU-minutes."]}}